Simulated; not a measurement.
{"formula": "WSeS", "space_group": "P-6m2", "property": "self-trapping of a carrier as a small polaron", "of": {"carrier": "electron"}, "method": {"name": "r²SCAN+rVV10 supercell at one k-point, searched from several distortions in PBEsol, with the carrier's self-interaction avoided by taking its energy from an orbital of the distorted, neutral cell and its forces from a run with a twentieth of it", "program": "VASP 6.6.1, with our DFT code for the permittivities", "known_error": "In 34 cases in oxides and halides, of which only three were free holes, it agreed with measurement on whether a carrier traps itself."}, "notes": ["A starting distortion around a single atom was calculated for W, and for no other element.", "The values leave out spin–orbit coupling.", "The remaining notes are on the crystal's structure and ground state.", "With spin–orbit coupling a gap in r²SCAN+rVV10 is usually too narrow, so it needn't be nearer the real one than the gap without."], "caution": "The crystal's structure or ground state is in some doubt; see the notes after the results.", "values": {"trapping_energy_eV": 0.0}, "structure": {"cell": {"a": 3.232, "c": 12.826}, "sites": [["W", "1a", 0, 0, 0], ["W", "1d", "1/3", "2/3", 0.5], ["Se", "2g", 0, 0, 0.3682], ["S", "2h", "1/3", "2/3", 0.1203]], "relaxed_in": "r²SCAN+rVV10", "starting_structure": "a calculated one from the Alexandria database"}, "ground_state": {"method": "r²SCAN+rVV10", "program": "our DFT code", "energy_above_hull_meV_per_atom": 13, "magnetic_order": "none"}, "notes_on_the_results": {"notes": ["The supercell has 54 atoms, and its images lie 9.7 Å apart. In that cell, at one mean-value k-point, away from Γ, VASP relaxed three starting distortions with PBEsol, in which none bound the electron, and then the likeliest of them with r²SCAN+rVV10. In r²SCAN+rVV10, at that k-point, the undistorted cell's lowest empty orbital is 95% on W and 5% on S, counting only what lies within spheres about the atoms, which would miss much of it if it is s-like.", "No self-trapped electron was found. From the likeliest starting structure it spread too far to count as localised in both functionals, even when the forces that it exerts on the atoms were artificially increased. So the trapping energy is given as 0. A large polaron, wider than the cell, isn't ruled out.", "The remaining notes are on the crystal's structure and ground state.", "The crystal's relaxation began in space group P3m1 with 6 atoms in the primitive cell, and ended within 0.03 Å of the higher symmetry of space group P-6m2.", "At its size, the gap in r²SCAN+rVV10 is typically 20 to 40% too narrow, by our tests, and can be under half the real one."]}, "run_times": {"this_property": ["Our DFT code, r²SCAN single point, 2 runs (6 atoms): 5 s (98 k-points) and 6 s (432 k-points) on 4 vCPUs (AMD EPYC).", "Our DFT code, r²SCAN single point with band energies, 2 runs (6 atoms, 300 k-points): 8 s (bands at 12 k-points) and 14 s (bands at 124 k-points) on 4 vCPUs (AMD EPYC).", "Our DFT code, r²SCAN DFPT Γ-point phonons, permittivity and Born charges with their ground state (6 atoms, 300 k-points, further k-points of its own for the field's response): 20 s on 16 vCPUs (AMD EPYC)."]}}